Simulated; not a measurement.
{"formula": "Ti2Se", "space_group": "Pnma", "property": "plasma frequency and Fermi velocity", "method": {"name": "r²SCAN", "program": "The DFT code and BoltzTraP2 26.3.1", "known_error": "In our tests on 28 metals, its plasma frequencies missed the measured ones by 13% in the median and were mostly too high, most of all in the magnets Fe and FeSn, at 1.7 and 2.6 times the measured."}, "notes": ["BoltzTraP2 interpolated the bands from 192 irreducible k-points. The sums over the Fermi surface are at 300 K, without spin–orbit coupling. The plasma frequency is Drude's, unscreened. All electrons are taken to have one mean free path λ, which isn't calculated. Correlations that make electrons heavier are left out.", "The remaining notes are on the crystal's structure and ground state.", "A real form can lie above another if it is made at high pressure or temperature. DFT can also misrank two forms, as r²SCAN puts rutile above anatase, and hcp Co above bcc."], "structure": {"cell": {"a": 17.785, "b": 3.46, "c": 9.491}, "sites": [["Ti", "4c", 0.0132, 0.25, 0.1106], ["Ti", "4c", 0.1068, 0.25, 0.8477], ["Ti", "4c", 0.1595, 0.25, 0.5389], ["Ti", "4c", 0.2724, 0.25, 0.2522], ["Ti", "4c", 0.3547, 0.25, 0.5802], ["Ti", "4c", 0.4688, 0.25, 0.888], ["Se", "4c", 0.1278, 0.25, 0.2796], ["Se", "4c", 0.2383, 0.25, 0.9672], ["Se", "4c", 0.4251, 0.25, 0.1593]], "relaxed_in": "r²SCAN", "starting_structure": "a calculated one from the Materials Project"}, "values": {"plasma_frequency_eV": 1.96, "rms_fermi_velocity_1e5_m_per_s": 1.83, "resistivity_times_mean_free_path_1e-16_ohm_m2": 25.1, "lowest_plasma_frequency_eV": 1.48, "highest_plasma_frequency_eV": 2.18, "resistivity_times_mean_free_path_along_best_axis_1e-16_ohm_m2": 19.1, "resistivity_times_mean_free_path_along_worst_axis_1e-16_ohm_m2": 43.3}, "ground_state": {"method": "r²SCAN", "program": "dft", "energy_above_hull_meV_per_atom": 6, "magnetic_order": "none"}, "notes_on_the_results": {"notes": ["The plasma frequency is 2.18 eV along b, 2.13 along c and 1.48 along a, with a root mean square of 1.96.", "The resistivity times λ is 19.1 × 10⁻¹⁶ Ω m² along b, 22.7 along c and 43.3 along a, with a harmonic mean of 25.1.", "The remaining notes are on the crystal's structure and ground state.", "The crystal lies 6 meV per atom above another structure of this formula, a measured one (COD 8103791) in space group Pnnm."]}, "run_times": {"this_property": ["r²SCAN single point with band energies, 5 runs (36 atoms, 96 k-points): from 43 s (bands at 36 k-points) to 3.0 min (bands at 320 k-points) on 16 vCPUs (AMD EPYC), summing to 9.1 min.", "BoltzTraP2, band interpolation and Boltzmann transport, 3 runs (36 atoms, 20 bands): from 4 s (36 irreducible k-points) to 4 s (192 irreducible k-points) on 4 vCPUs (AMD EPYC), summing to 12 s.", "Together these used 2.4 vCPU-hours."]}}